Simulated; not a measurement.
{"pair": "Rb–Sn", "atomic_numbers": [37, 50], "series": ["Short-range repulsion between Rb and another atom", "Short-range repulsion between Sn and another atom"], "about": "The energy of two neutral atoms as they're pushed together, over that of the separate atoms in the same method. It sets how an ion scatters and slows in plasma etching, sputtering and implantation. Each value is that of the lowest electronic state found with the nuclei at rest. A real collision can be too fast to stay in that state, and can eject electrons, and in a solid the neighbours change the last few eV.", "method": "All-electron calculations in PySCF, spin-unrestricted, with scalar relativity (spin-free X2C), Gaussian nuclei, density fitting and no spin–orbit coupling. The basis is Dyall's uncontracted all-electron triple-zeta one, to which we added even-tempered diffuse functions, and d and f functions in its gaps. It has no counterpoise correction. Of the functionals, r²SCAN is the main one, and only ωB97M-V has a term for dispersion.", "search": "At each distance r²SCAN searched the spins and the numbers of filled σ, π, δ and φ orbitals, in the like double-zeta basis, with real orbitals and the symmetry C2v. It moved one electron at a time, tried the neighbouring distances' configurations and orbitals, and tried opposite spins on the two atoms. The other methods ranked up to twelve of its configurations within 2 eV of its lowest, in that basis. Its own lowest few and each of theirs were then run in the triple-zeta basis, where each method gives its lowest. They all start from r²SCAN's orbitals, so they can miss a state that it puts higher or lacks, as where Hartree–Fock would part the two spins further, or slide into another of the same symmetry. No solution's stability was tested, so one may be a saddle point, and too high. For each free atom, up to eight within 2 eV were run in every method. A d-block atom was also run from every high-spin filling of its s and d orbitals, and of their hybrids. Under about 100 eV, Hartree–Fock then made a like search of its own for the pair, and gives the lower of its two results. MP2 and CCSD(T) weren't run on that search's states.", "correlated_methods": "CCSD(T) is unrestricted MP2 in the triple-zeta basis, plus the difference between CCSD(T) and MP2 in the double-zeta one, without its highest empty orbitals. For the pair it's the lowest over the configurations that are lowest in r²SCAN, ωB97M-V or MP2. A run with an amplitude over 0.6 has broken down, and isn't counted, for the pair or for an atom. CCSD(T) also needs the same Hartree–Fock determinant in both bases. So under 100 eV it isn't given where a jump in the difference between their MP2 correlation energies suggests otherwise, as at about 0.2% of points. MP2 and CCSD(T) correlate the outer 23 of the 87 electrons, and are given only at distances where a gap still lies between those and the rest. In MP2 tests of four heavy pairs that freeze shallow shells, that raised the repulsion by up to 4% at 20 to 110 eV, and by up to 16% at a few eV.", "formulas": "ZBL, Kr–C and Molière aren't calculations of this pair. They're the general screened Coulomb formulas that simulators of sputtering and implantation use, with the last two on Firsov's screening length, as in SDTrimSP's manual (Mutzke et al., report IPP 2019-02).", "numerical_checks": "A sample of 89 pairs was searched again, about twice as widely. Atoms with open d shells are the hardest to search, and there is one such atom in 39 of those pairs, and two in 14. Of the sample's 1845 distances, the second search was over 0.05 eV lower at 5 (at worst by 0.08 eV, for Mg–La at 2.2 Å, or 4% of its energy of 2.11 eV), and the first at 4 (at worst by 0.12 eV, for Br–Zr at 2 Å, or 7.1% of its energy of -1.67 eV). At 24 test geometries of 12 pairs, a much finer grid, exact integrals on the same density, and dropping fewer nearly dependent functions each moved r²SCAN's repulsion by at most 0.004 eV, and at most 0.7%.", "lab_check": "This sort of pair hasn't been checked against measurements, which we have only for pairs of noble gases. Pairs of noble gases missed our check against 26 curves of 14 pairs, which were fitted to the scattering of fast beams between 1954 and 1974, and mostly come from one review (Leonas, Sov. Phys. Usp. 15, 266 (1973)). At the middles of those curves, from 0.4 to 78 eV, r²SCAN's closest approach is off by a mean 5.4% (the mark was 5%, the signed mean is +3.7% and the worst 13%), CCSD(T)'s by 5.4% and the ZBL formula's by 9.7%. In its changes between pairs, of a mean 0.61 Å, r²SCAN is off by 21% (the mark was a third), with the right sign in 219 of the 222 over 0.1 Å.", "free_atoms_in_r²SCAN": {"Rb": {"spin": 1, "highest_filled_level_eV": -2.49}, "Sn": {"spin": 2, "highest_filled_level_eV": -4.41}}, "energies_eV": [{"distance_Å": 0.3, "r²SCAN": 10911.6, "LDA": 10884.3, "PBE0": 10904.8, "ωB97M-V": 10911.4, "Hartree–Fock": 10925.0, "ZBL": 11226.3, "Kr–C": 10657.2, "Molière": 11330.5}, {"distance_Å": 0.35, "r²SCAN": 7462.3, "LDA": 7439.4, "PBE0": 7457.5, "ωB97M-V": 7463.1, "Hartree–Fock": 7477.5, "ZBL": 7514.8, "Kr–C": 7122.9, "Molière": 7924.4}, {"distance_Å": 0.4, "r²SCAN": 5222.4, "LDA": 5204.0, "PBE0": 5218.9, "ωB97M-V": 5223.3, "Hartree–Fock": 5236.1, "MP2": 5232.2, "CCSD(T)": 5232.5, "ZBL": 5206.8, "Kr–C": 4916.0, "Molière": 5714.9}, {"distance_Å": 0.45, "r²SCAN": 3689.6, "LDA": 3674.5, "PBE0": 3686.9, "ωB97M-V": 3690.4, "Hartree–Fock": 3700.9, "MP2": 3695.6, "CCSD(T)": 3696.3, "ZBL": 3708.5, "Kr–C": 3482.0, "Molière": 4212.4}, {"distance_Å": 0.5, "r²SCAN": 2693.6, "LDA": 2680.8, "PBE0": 2691.5, "ωB97M-V": 2694.3, "Hartree–Fock": 2704.1, "MP2": 2698.4, "CCSD(T)": 2699.0, "ZBL": 2701.3, "Kr–C": 2519.9, "Molière": 3155.2}, {"distance_Å": 0.6, "r²SCAN": 1550.1, "LDA": 1540.7, "PBE0": 1548.7, "ωB97M-V": 1551.2, "Hartree–Fock": 1558.8, "MP2": 1553.8, "CCSD(T)": 1554.5, "ZBL": 1510.2, "Kr–C": 1389.6, "Molière": 1831.3}, {"distance_Å": 0.7, "r²SCAN": 938.1, "LDA": 930.5, "PBE0": 937.1, "ωB97M-V": 939.1, "Hartree–Fock": 946.0, "MP2": 941.3, "CCSD(T)": 941.9, "ZBL": 889.9, "Kr–C": 808.0, "Molière": 1096.8}, {"distance_Å": 0.8, "r²SCAN": 570.3, "LDA": 564.2, "PBE0": 569.5, "ωB97M-V": 571.0, "Hartree–Fock": 576.8, "MP2": 571.9, "CCSD(T)": 572.6, "ZBL": 545.2, "Kr–C": 488.3, "Molière": 671.3}, {"distance_Å": 0.9, "r²SCAN": 352.8, "LDA": 348.2, "PBE0": 352.3, "ωB97M-V": 353.5, "Hartree–Fock": 357.9, "MP2": 353.5, "CCSD(T)": 354.2, "ZBL": 344.4, "Kr–C": 303.7, "Molière": 417.6}, {"distance_Å": 1.0, "r²SCAN": 226.6, "LDA": 222.9, "PBE0": 226.3, "ωB97M-V": 227.2, "Hartree–Fock": 231.0, "MP2": 226.9, "CCSD(T)": 227.6, "ZBL": 223.2, "Kr–C": 192.9, "Molière": 263.0}, {"distance_Å": 1.1, "r²SCAN": 150.8, "LDA": 147.7, "PBE0": 150.6, "ωB97M-V": 151.3, "Hartree–Fock": 154.8, "MP2": 150.9, "CCSD(T)": 151.6, "ZBL": 147.9, "Kr–C": 124.5, "Molière": 167.3}, {"distance_Å": 1.2, "r²SCAN": 103.0, "LDA": 100.3, "PBE0": 102.8, "ωB97M-V": 103.3, "Hartree–Fock": 106.7, "MP2": 103.1, "CCSD(T)": 103.7, "ZBL": 99.89, "Kr–C": 81.39, "Molière": 107.4}, {"distance_Å": 1.3, "r²SCAN": 71.32, "LDA": 68.96, "PBE0": 71.24, "ωB97M-V": 71.64, "Hartree–Fock": 74.86, "MP2": 71.45, "CCSD(T)": 72.07, "ZBL": 68.7, "Kr–C": 53.7, "Molière": 69.36}, {"distance_Å": 1.4, "r²SCAN": 49.74, "LDA": 47.7, "PBE0": 49.71, "ωB97M-V": 50.02, "Hartree–Fock": 53.04, "MP2": 49.92, "CCSD(T)": 50.48, "ZBL": 48.03, "Kr–C": 35.71, "Molière": 45.08}, {"distance_Å": 1.5, "r²SCAN": 34.82, "LDA": 33.04, "PBE0": 34.82, "ωB97M-V": 35.05, "Hartree–Fock": 37.84, "MP2": 35.04, "CCSD(T)": 35.52, "ZBL": 34.08, "Kr–C": 23.89, "Molière": 29.45}, {"distance_Å": 1.6, "r²SCAN": 24.43, "LDA": 22.9, "PBE0": 24.46, "ωB97M-V": 24.63, "Hartree–Fock": 27.18, "MP2": 24.69, "CCSD(T)": 25.09, "ZBL": 24.51, "Kr–C": 16.07, "Molière": 19.32}, {"distance_Å": 1.8, "r²SCAN": 12.11, "LDA": 10.96, "PBE0": 12.18, "ωB97M-V": 12.25, "Hartree–Fock": 14.4, "MP2": 12.41, "CCSD(T)": 12.67, "ZBL": 13.14, "Kr–C": 7.362, "Molière": 8.414}, {"distance_Å": 2.0, "r²SCAN": 5.992, "LDA": 5.118, "PBE0": 6.092, "ωB97M-V": 6.096, "Hartree–Fock": 7.943, "MP2": 6.315, "CCSD(T)": 6.481, "ZBL": 7.323, "Kr–C": 3.418, "Molière": 3.709}, {"distance_Å": 2.2, "r²SCAN": 2.887, "LDA": 2.203, "PBE0": 2.991, "ωB97M-V": 2.944, "Hartree–Fock": 4.556, "MP2": 3.196, "CCSD(T)": 3.291, "ZBL": 4.209, "Kr–C": 1.603, "Molière": 1.652}, {"distance_Å": 2.4, "r²SCAN": 0.999, "LDA": 0.561, "PBE0": 1.126, "ωB97M-V": 1.271, "Hartree–Fock": 2.235, "MP2": 1.172, "CCSD(T)": 1.366, "ZBL": 2.477, "Kr–C": 0.759, "Molière": 0.742}, {"distance_Å": 2.6, "r²SCAN": -0.26, "LDA": -0.551, "PBE0": -0.13, "ωB97M-V": -0.031, "Hartree–Fock": 0.741, "MP2": -0.11, "CCSD(T)": 0.05, "ZBL": 1.483, "Kr–C": 0.361, "Molière": 0.335}, {"distance_Å": 2.8, "r²SCAN": -0.984, "LDA": -1.161, "PBE0": -0.845, "ωB97M-V": -0.775, "Hartree–Fock": -0.161, "MP2": -0.844, "CCSD(T)": -0.712, "ZBL": 0.901, "Kr–C": 0.173, "Molière": 0.153}], "closest_approach": {"about": "The turning point of a head-on collision with that energy in the centre-of-mass frame, by interpolating each method's energies.", "values": [{"energy_eV": 1, "distance_Å": {"r²SCAN": 2.4, "LDA": 2.338, "PBE0": 2.417, "ωB97M-V": 2.436, "Hartree–Fock": 2.56, "MP2": 2.422, "CCSD(T)": 2.447, "ZBL": 2.758, "Kr–C": 2.326, "Molière": 2.325}, "formulas'_errors_in_%_of_r²SCAN's_distance": {"ZBL": 14.9, "Kr–C": -3.1, "Molière": -3.1}, "of_the_methods_but_Hartree–Fock": {"spread_in_%_of_r²SCAN's_distance": 4.6, "against_ZBL": "all stop the atoms closer together"}}, {"energy_eV": 3, "distance_Å": {"r²SCAN": 2.191, "LDA": 2.132, "PBE0": 2.199, "ωB97M-V": 2.195, "Hartree–Fock": 2.325, "MP2": 2.216, "CCSD(T)": 2.225, "ZBL": 2.327, "Kr–C": 2.034, "Molière": 2.052}, "formulas'_errors_in_%_of_r²SCAN's_distance": {"ZBL": 6.2, "Kr–C": -7.1, "Molière": -6.3}, "of_the_methods_but_Hartree–Fock": {"spread_in_%_of_r²SCAN's_distance": 4.2, "against_ZBL": "all stop the atoms closer together"}}, {"energy_eV": 10, "distance_Å": {"r²SCAN": 1.855, "LDA": 1.825, "PBE0": 1.857, "ωB97M-V": 1.858, "Hartree–Fock": 1.921, "MP2": 1.864, "CCSD(T)": 1.87, "ZBL": 1.892, "Kr–C": 1.721, "Molière": 1.758}, "formulas'_errors_in_%_of_r²SCAN's_distance": {"ZBL": 2.0, "Kr–C": -7.2, "Molière": -5.2}, "of_the_methods_but_Hartree–Fock": {"spread_in_%_of_r²SCAN's_distance": 2.5, "against_ZBL": "all stop the atoms closer together"}}, {"energy_eV": 30, "distance_Å": {"r²SCAN": 1.542, "LDA": 1.526, "PBE0": 1.542, "ωB97M-V": 1.544, "Hartree–Fock": 1.57, "MP2": 1.544, "CCSD(T)": 1.548, "ZBL": 1.538, "Kr–C": 1.443, "Molière": 1.496}, "formulas'_errors_in_%_of_r²SCAN's_distance": {"ZBL": -0.2, "Kr–C": -6.4, "Molière": -3.0}, "of_the_methods_but_Hartree–Fock": {"spread_in_%_of_r²SCAN's_distance": 1.4, "against_ZBL": "they disagree on the sign"}}, {"energy_eV": 100, "distance_Å": {"r²SCAN": 1.208, "LDA": 1.201, "PBE0": 1.207, "ωB97M-V": 1.209, "Hartree–Fock": 1.218, "MP2": 1.208, "CCSD(T)": 1.21, "ZBL": 1.2, "Kr–C": 1.151, "Molière": 1.216}, "formulas'_errors_in_%_of_r²SCAN's_distance": {"ZBL": -0.7, "Kr–C": -4.7, "Molière": 0.7}, "of_the_methods_but_Hartree–Fock": {"spread_in_%_of_r²SCAN's_distance": 0.8, "against_ZBL": "all stop the atoms farther apart"}}, {"energy_eV": 300, "distance_Å": {"r²SCAN": 0.936, "LDA": 0.933, "PBE0": 0.935, "ωB97M-V": 0.936, "Hartree–Fock": 0.939, "MP2": 0.936, "CCSD(T)": 0.937, "ZBL": 0.931, "Kr–C": 0.903, "Molière": 0.971}, "formulas'_errors_in_%_of_r²SCAN's_distance": {"ZBL": -0.5, "Kr–C": -3.5, "Molière": 3.8}, "of_the_methods_but_Hartree–Fock": {"spread_in_%_of_r²SCAN's_distance": 0.4, "against_ZBL": "all stop the atoms farther apart"}}, {"energy_eV": 1000, "distance_Å": {"r²SCAN": 0.687, "LDA": 0.686, "PBE0": 0.687, "ωB97M-V": 0.687, "Hartree–Fock": 0.689, "MP2": 0.688, "CCSD(T)": 0.688, "ZBL": 0.677, "Kr–C": 0.66, "Molière": 0.719}, "formulas'_errors_in_%_of_r²SCAN's_distance": {"ZBL": -1.4, "Kr–C": -4.0, "Molière": 4.6}, "of_the_methods_but_Hartree–Fock": {"spread_in_%_of_r²SCAN's_distance": 0.3, "against_ZBL": "all stop the atoms farther apart"}}, {"energy_eV": 3000, "distance_Å": {"r²SCAN": 0.4824, "LDA": 0.4816, "PBE0": 0.4822, "ωB97M-V": 0.4824, "Hartree–Fock": 0.4829, "MP2": 0.4826, "CCSD(T)": 0.4827, "ZBL": 0.4831, "Kr–C": 0.4727, "Molière": 0.509}, "formulas'_errors_in_%_of_r²SCAN's_distance": {"ZBL": 0.2, "Kr–C": -2.0, "Molière": 5.5}, "of_the_methods_but_Hartree–Fock": {"spread_in_%_of_r²SCAN's_distance": 0.2, "against_ZBL": "all stop the atoms closer together"}}]}, "momentum_transfer_cross_section": {"about": "The classical scattering integral of 1 − cos θ over the impact area, at that energy in the centre-of-mass frame, by our own quadrature. A calculated curve counts only where it's positive, so the pair's attraction is left out. The nuclear stopping is the energy that the moving atom loses to one at rest, integrated over the impact area, and so is that area times half its loss in a head-on collision. It's for the elements' mean masses, and leaves out electronic stopping.", "values": [{"energy_eV": 100, "area_Å²": {"r²SCAN": 5.36, "LDA": 5.29, "PBE0": 5.36, "ωB97M-V": 5.37, "Hartree–Fock": 5.47, "MP2": 5.36, "CCSD(T)": 5.38, "ZBL": 5.24, "Kr–C": 4.78, "Molière": 5.26}, "formulas'_errors_in_%_of_r²SCAN's_area": {"ZBL": -2.1, "Kr–C": -10.8, "Molière": -1.8}, "nuclear_stopping": {"Rb on Sn": {"energy_in_the_laboratory_eV": 172, "eV_Å²": {"r²SCAN": 449.0, "ZBL": 439.0}}, "Sn on Rb": {"energy_in_the_laboratory_eV": 239, "eV_Å²": {"r²SCAN": 623.0, "ZBL": 610.0}}}}, {"energy_eV": 300, "area_Å²": {"r²SCAN": 3.27, "LDA": 3.25, "PBE0": 3.27, "ωB97M-V": 3.27, "Hartree–Fock": 3.3, "MP2": 3.27, "CCSD(T)": 3.28, "ZBL": 3.23, "Kr–C": 3.02, "Molière": 3.45}, "formulas'_errors_in_%_of_r²SCAN's_area": {"ZBL": -1.3, "Kr–C": -7.5, "Molière": 5.6}, "nuclear_stopping": {"Rb on Sn": {"energy_in_the_laboratory_eV": 516, "eV_Å²": {"r²SCAN": 822.0, "ZBL": 811.0}}, "Sn on Rb": {"energy_in_the_laboratory_eV": 717, "eV_Å²": {"r²SCAN": 1140.0, "ZBL": 1130.0}}}}, {"energy_eV": 1000, "area_Å²": {"r²SCAN": 1.81, "LDA": 1.8, "PBE0": 1.81, "ωB97M-V": 1.81, "Hartree–Fock": 1.82, "MP2": 1.82, "CCSD(T)": 1.82, "ZBL": 1.77, "Kr–C": 1.68, "Molière": 1.98}, "formulas'_errors_in_%_of_r²SCAN's_area": {"ZBL": -2.4, "Kr–C": -7.5, "Molière": 9.2}, "nuclear_stopping": {"Rb on Sn": {"energy_in_the_laboratory_eV": 1720, "eV_Å²": {"r²SCAN": 1520.0, "ZBL": 1480.0}}, "Sn on Rb": {"energy_in_the_laboratory_eV": 2389, "eV_Å²": {"r²SCAN": 2110.0, "ZBL": 2060.0}}}}, {"energy_eV": 3000, "area_Å²": {"r²SCAN": 0.949, "LDA": 0.946, "PBE0": 0.949, "ωB97M-V": 0.949, "Hartree–Fock": 0.952, "MP2": 0.951, "CCSD(T)": 0.951, "ZBL": 0.938, "Kr–C": 0.896, "Molière": 1.06}, "formulas'_errors_in_%_of_r²SCAN's_area": {"ZBL": -1.2, "Kr–C": -5.7, "Molière": 11.3}, "nuclear_stopping": {"Rb on Sn": {"energy_in_the_laboratory_eV": 5160, "eV_Å²": {"r²SCAN": 2380.0, "ZBL": 2360.0}}, "Sn on Rb": {"energy_in_the_laboratory_eV": 7167, "eV_Å²": {"r²SCAN": 3310.0, "ZBL": 3270.0}}}}]}, "electronic_states": {"about": "In r²SCAN. The screening is the energy as a share of the bare nuclei's repulsion. The spin is the excess of electrons with one spin over those with the other, or 2S. Where S² is well over S(S + 1), the determinant mixes several spin states, and its spin needn't be the true ground state's. Other methods' spins are given where their lowest configuration's differs. A dipole is positive if the second atom's end is. The next configuration's energy is over the lowest's, and is given only where one that was run lies within 1 eV. It has to differ in its numbers of σ, π, δ or φ electrons, or of doubly filled orbitals.", "values": [{"distance_Å": 0.3, "screening": 0.123, "electrons": "32 σ, 38 π, 13 δ, 4 φ", "spin": 3, "S²": 3.79, "highest_filled_level_eV": -3.47, "dipole_D": -2.23, "next_configuration_eV": 0.42, "starts_tried": 18}, {"distance_Å": 0.35, "screening": 0.098, "electrons": "32 σ, 38 π, 13 δ, 4 φ", "spin": 3, "S²": 3.77, "highest_filled_level_eV": -3.5, "dipole_D": -4.12, "next_configuration_eV": 0.32, "starts_tried": 25}, {"distance_Å": 0.4, "screening": 0.0784, "electrons": "34 σ, 36 π, 13 δ, 4 φ", "spin": 3, "S²": 3.75, "highest_filled_level_eV": -2.95, "dipole_D": 2.5, "spin_in_other_methods": {"ωB97M-V": 1}, "next_configuration_eV": 0.15, "starts_tried": 28}, {"distance_Å": 0.45, "screening": 0.0623, "electrons": "35 σ, 36 π, 14 δ, 2 φ", "spin": 5, "S²": 8.76, "highest_filled_level_eV": -4.15, "dipole_D": -1.36, "starts_tried": 25}, {"distance_Å": 0.5, "screening": 0.0506, "electrons": "36 σ, 36 π, 14 δ, 1 φ", "spin": 3, "S²": 3.76, "highest_filled_level_eV": -3.84, "dipole_D": -1.02, "next_configuration_eV": 0.5, "starts_tried": 28}, {"distance_Å": 0.6, "screening": 0.0349, "electrons": "35 σ, 38 π, 14 δ", "spin": 5, "S²": 8.75, "highest_filled_level_eV": -3.42, "dipole_D": -2.31, "spin_in_other_methods": {"ωB97M-V": 3, "CCSD(T)": 3}, "next_configuration_eV": 0.15, "starts_tried": 29}, {"distance_Å": 0.7, "screening": 0.0247, "electrons": "36 σ, 38 π, 13 δ", "spin": 3, "S²": 3.76, "highest_filled_level_eV": -3.11, "dipole_D": -4.09, "spin_in_other_methods": {"LDA": 1, "ωB97M-V": 1, "MP2": 1, "CCSD(T)": 1}, "next_configuration_eV": 0.21, "starts_tried": 21}, {"distance_Å": 0.8, "screening": 0.0171, "electrons": "36 σ, 39 π, 12 δ", "spin": 1, "S²": 0.77, "highest_filled_level_eV": -2.99, "dipole_D": -4.84, "next_configuration_eV": 0.54, "starts_tried": 14}, {"distance_Å": 0.9, "screening": 0.0119, "electrons": "36 σ, 39 π, 12 δ", "spin": 1, "S²": 0.76, "highest_filled_level_eV": -3.0, "dipole_D": -5.0, "next_configuration_eV": 0.87, "starts_tried": 14}, {"distance_Å": 1.0, "screening": 0.00851, "electrons": "36 σ, 39 π, 12 δ", "spin": 1, "S²": 0.76, "highest_filled_level_eV": -3.05, "dipole_D": -5.43, "starts_tried": 14}, {"distance_Å": 1.1, "screening": 0.00623, "electrons": "36 σ, 39 π, 12 δ", "spin": 1, "S²": 0.76, "highest_filled_level_eV": -3.06, "dipole_D": -5.92, "starts_tried": 14}, {"distance_Å": 1.2, "screening": 0.00464, "electrons": "36 σ, 39 π, 12 δ", "spin": 1, "S²": 0.76, "highest_filled_level_eV": -3.04, "dipole_D": -6.36, "starts_tried": 14}, {"distance_Å": 1.3, "screening": 0.00348, "electrons": "36 σ, 39 π, 12 δ", "spin": 1, "S²": 0.76, "highest_filled_level_eV": -3.01, "dipole_D": -6.68, "starts_tried": 14}, {"distance_Å": 1.4, "screening": 0.00261, "electrons": "36 σ, 39 π, 12 δ", "spin": 1, "S²": 0.76, "highest_filled_level_eV": -2.96, "dipole_D": -6.88, "starts_tried": 14}, {"distance_Å": 1.5, "screening": 0.00196, "electrons": "36 σ, 39 π, 12 δ", "spin": 1, "S²": 0.76, "highest_filled_level_eV": -2.92, "dipole_D": -6.99, "starts_tried": 14}, {"distance_Å": 1.6, "screening": 0.00147, "electrons": "36 σ, 39 π, 12 δ", "spin": 1, "S²": 0.76, "highest_filled_level_eV": -2.89, "dipole_D": -7.05, "next_configuration_eV": 0.98, "starts_tried": 14}, {"distance_Å": 1.8, "screening": 0.000818, "electrons": "36 σ, 39 π, 12 δ", "spin": 1, "S²": 0.76, "highest_filled_level_eV": -2.81, "dipole_D": -7.11, "next_configuration_eV": 0.87, "starts_tried": 14}, {"distance_Å": 2.0, "screening": 0.00045, "electrons": "36 σ, 39 π, 12 δ", "spin": 1, "S²": 0.76, "highest_filled_level_eV": -2.73, "dipole_D": -7.17, "next_configuration_eV": 0.65, "starts_tried": 14}, {"distance_Å": 2.2, "screening": 0.000238, "electrons": "36 σ, 39 π, 12 δ", "spin": 1, "S²": 0.76, "highest_filled_level_eV": -2.66, "dipole_D": -7.31, "next_configuration_eV": 0.22, "starts_tried": 16}, {"distance_Å": 2.4, "screening": 9e-05, "electrons": "37 σ, 38 π, 12 δ", "spin": 3, "S²": 3.75, "highest_filled_level_eV": -3.0, "dipole_D": -5.65, "next_configuration_eV": 0.29, "starts_tried": 17}, {"distance_Å": 2.6, "screening": -2.53e-05, "electrons": "37 σ, 38 π, 12 δ", "spin": 3, "S²": 3.75, "highest_filled_level_eV": -3.16, "dipole_D": -7.07, "next_configuration_eV": 0.73, "starts_tried": 14}, {"distance_Å": 2.8, "screening": -0.000103, "electrons": "37 σ, 38 π, 12 δ", "spin": 3, "S²": 3.75, "highest_filled_level_eV": -3.29, "dipole_D": -8.08, "starts_tried": 14}]}, "convergence_with_the_basis": [{"distance_Å": 0.5, "r²SCAN_eV": {"double_zeta": 2717.1, "triple_zeta": 2693.6, "quadruple_zeta": 2687.5}, "triple_over_quadruple_in_%": 0.2}, {"distance_Å": 0.9, "r²SCAN_eV": {"double_zeta": 355.7, "triple_zeta": 352.8, "quadruple_zeta": 351.8}, "triple_over_quadruple_in_%": 0.3}, {"distance_Å": 1.5, "r²SCAN_eV": {"double_zeta": 35.19, "triple_zeta": 34.82, "quadruple_zeta": 34.64}, "triple_over_quadruple_in_%": 0.5}, {"distance_Å": 2.2, "r²SCAN_eV": {"double_zeta": 2.953, "triple_zeta": 2.887, "quadruple_zeta": 2.848}, "triple_over_quadruple_in_%": 1.4}], "against_VASP": {"about": "How close VASP's PAW files can come. These are other runs than those above: r²SCAN without spin and with Fermi smearing of 0.3 eV, for the pair and its atoms, so that both codes treat spin and occupations alike. The values are free energies. VASP had its PBE-made files, a cubic box of 11 Å and the stated cutoff. Its error is against PySCF with all electrons, and includes those of its frozen cores, its overlapping spheres, its cutoff and its box, and that of PySCF's basis. The box's reached 3.5% in tests with Cs, at 3 eV. VASP's error is given as a percentage only where the all-electron repulsion is over 3 eV. A null is a run that didn't converge or finish, as VASP's may not where its spheres overlap far.", "values": [{"distance_Å": 1.0, "all_electrons_eV": 226.6, "VASP_eV": {"Rb_pv and Sn at 400 eV": 65.06, "Rb_sv and Sn_d at 400 eV": 203.7, "Rb_sv_GW and Sn_sv_GW at 900 eV": 256.5}, "error_in_%": {"Rb_pv and Sn at 400 eV": -71.3, "Rb_sv and Sn_d at 400 eV": -10.1, "Rb_sv_GW and Sn_sv_GW at 900 eV": 13.2}}, {"distance_Å": 1.1, "all_electrons_eV": 150.7, "VASP_eV": {"Rb_pv and Sn at 400 eV": 46.31, "Rb_sv and Sn_d at 400 eV": 141.9, "Rb_sv_GW and Sn_sv_GW at 900 eV": 173.9}, "error_in_%": {"Rb_pv and Sn at 400 eV": -69.3, "Rb_sv and Sn_d at 400 eV": -5.8, "Rb_sv_GW and Sn_sv_GW at 900 eV": 15.4}}, {"distance_Å": 1.2, "all_electrons_eV": 102.9, "VASP_eV": {"Rb_pv and Sn at 400 eV": 33.41, "Rb_sv and Sn_d at 400 eV": 102.3, "Rb_sv_GW and Sn_sv_GW at 900 eV": 115.5}, "error_in_%": {"Rb_pv and Sn at 400 eV": -67.5, "Rb_sv and Sn_d at 400 eV": -0.6, "Rb_sv_GW and Sn_sv_GW at 900 eV": 12.3}}, {"distance_Å": 1.3, "all_electrons_eV": 71.22, "VASP_eV": {"Rb_pv and Sn at 400 eV": 24.66, "Rb_sv and Sn_d at 400 eV": 73.44, "Rb_sv_GW and Sn_sv_GW at 900 eV": 76.13}, "error_in_%": {"Rb_pv and Sn at 400 eV": -65.4, "Rb_sv and Sn_d at 400 eV": 3.1, "Rb_sv_GW and Sn_sv_GW at 900 eV": 6.9}}, {"distance_Å": 1.4, "all_electrons_eV": 49.64, "VASP_eV": {"Rb_pv and Sn at 400 eV": 18.75, "Rb_sv and Sn_d at 400 eV": 51.78, "Rb_sv_GW and Sn_sv_GW at 900 eV": 50.82}, "error_in_%": {"Rb_pv and Sn at 400 eV": -62.2, "Rb_sv and Sn_d at 400 eV": 4.3, "Rb_sv_GW and Sn_sv_GW at 900 eV": 2.4}}, {"distance_Å": 1.5, "all_electrons_eV": 34.7, "VASP_eV": {"Rb_pv and Sn at 400 eV": 14.71, "Rb_sv and Sn_d at 400 eV": 36.12, "Rb_sv_GW and Sn_sv_GW at 900 eV": 34.62}, "error_in_%": {"Rb_pv and Sn at 400 eV": -57.6, "Rb_sv and Sn_d at 400 eV": 4.1, "Rb_sv_GW and Sn_sv_GW at 900 eV": -0.2}}, {"distance_Å": 1.6, "all_electrons_eV": 24.31, "VASP_eV": {"Rb_pv and Sn at 400 eV": 11.82, "Rb_sv and Sn_d at 400 eV": 25.14, "Rb_sv_GW and Sn_sv_GW at 900 eV": 24.03}, "error_in_%": {"Rb_pv and Sn at 400 eV": -51.4, "Rb_sv and Sn_d at 400 eV": 3.4, "Rb_sv_GW and Sn_sv_GW at 900 eV": -1.2}}, {"distance_Å": 1.8, "all_electrons_eV": 11.99, "VASP_eV": {"Rb_pv and Sn at 400 eV": 7.776, "Rb_sv and Sn_d at 400 eV": 12.28, "Rb_sv_GW and Sn_sv_GW at 900 eV": 11.94}, "error_in_%": {"Rb_pv and Sn at 400 eV": -35.1, "Rb_sv and Sn_d at 400 eV": 2.5, "Rb_sv_GW and Sn_sv_GW at 900 eV": -0.4}}, {"distance_Å": 2.0, "all_electrons_eV": 5.877, "VASP_eV": {"Rb_pv and Sn at 400 eV": 4.858, "Rb_sv and Sn_d at 400 eV": 6.068, "Rb_sv_GW and Sn_sv_GW at 900 eV": 5.932}, "error_in_%": {"Rb_pv and Sn at 400 eV": -17.3, "Rb_sv and Sn_d at 400 eV": 3.2, "Rb_sv_GW and Sn_sv_GW at 900 eV": 0.9}}, {"distance_Å": 2.2, "all_electrons_eV": 2.762, "VASP_eV": {"Rb_pv and Sn at 400 eV": 2.724, "Rb_sv and Sn_d at 400 eV": 2.907, "Rb_sv_GW and Sn_sv_GW at 900 eV": 2.836}}]}, "run_times": ["a free atom's levels in PySCF, in r²SCAN and then Hartree–Fock, to choose its frozen core, 2 runs (1 atoms): 5 to 9 s each on 16 vCPUs (AMD EPYC).", "all-electron runs of a free atom in PySCF: a search of its configurations in r²SCAN, and then LDA, PBE0, ωB97M-V, Hartree–Fock, MP2 and CCSD(T), 2 runs (1 atoms): 30 to 31 s each on 16 vCPUs (AMD EPYC).", "all-electron runs of the pair at each distance in PySCF: a search of its configurations in r²SCAN, and then LDA, PBE0, ωB97M-V, Hartree–Fock, MP2 and CCSD(T) (2 atoms): 4,886 s on 32 vCPUs (AMD EPYC).", "a search of the pair's configurations, in all-electron Hartree–Fock in PySCF (2 atoms): 2,480 s on 16 vCPUs (AMD EPYC).", "all-electron r²SCAN single points without spin in PySCF, of the pair and its atoms (2 atoms): 175 s on 16 vCPUs (AMD EPYC)."]}